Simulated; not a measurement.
{"material": "amorphous Co₅₇Ni₂₇B₁₆", "nominal_atomic_percent": {"B": 16.0, "Co": 57.0, "Ni": 27.0}, "how_its_cells_were_made": "The learned potential PET-OMat-S 1.0 cooled 4 melts of about 100 atoms (starting temperature 2600 to 2900 K) at 72 to 240 K/ps, with its pressure corrected to DFT's, to 45% of their starting temperature, and then to 300 K in a few ps. VASP, in r²SCAN at one k-point, with collinear spin from a ferromagnetic start, then relaxed each glass's atoms and volume at 0 K. So fast a quench leaves more disorder than a real glass has, and the composition may really crystallise or unmix.", "cell": "Number 2 of 4. One cell's values scatter about the glass's.", "atoms_in_the_cell": {"B": 16, "Co": 58, "Ni": 27}, "structure": {"method": "A learned potential's quench, relaxed in r²SCAN by VASP.", "cubic_cell_side_angstrom": 10.037, "positions_angstrom": {"B": [[0.96, 4.96, 2.51], [8.95, 0.42, 4.55], [5.23, 2.7, 2.76], [1.84, 1.5, 4.47], [8.81, 7.89, 2.28], [5.71, 6.97, 3.51], [7.37, 9.54, 4.27], [3.16, 8.48, 4.44], [2.55, 2.04, 7.36], [7.28, 0.32, 7.41], [2.53, 7.71, 2.91], [3.42, 6.56, 0.0], [3.37, 9.12, 7.87], [5.43, 3.42, 1.14], [2.4, 5.17, 3.89], [1.49, 6.51, 6.79]], "Co": [[9.39, 6.81, 5.84], [3.65, 9.51, 2.32], [5.35, 4.35, 6.18], [0.56, 0.51, 5.71], [4.22, 2.06, 5.91], [8.37, 9.89, 0.14], [6.31, 5.29, 4.28], [4.11, 0.96, 8.16], [0.48, 2.44, 7.59], [5.5, 6.11, 0.03], [0.17, 1.33, 3.25], [9.7, 3.93, 9.24], [8.95, 2.36, 1.23], [6.16, 2.27, 7.23], [6.22, 0.55, 5.58], [8.07, 4.01, 5.18], [1.88, 4.86, 8.2], [5.99, 4.64, 8.35], [9.99, 6.47, 8.25], [9.45, 3.66, 3.08], [7.94, 1.9, 9.01], [3.84, 6.58, 4.0], [3.0, 0.1, 5.77], [5.86, 0.66, 3.23], [2.15, 3.19, 5.82], [9.3, 7.37, 0.44], [5.25, 6.64, 5.99], [5.09, 5.13, 2.21], [8.04, 3.76, 7.6], [2.66, 9.93, 9.99], [7.94, 5.87, 9.21], [0.31, 9.43, 1.62], [10.01, 4.63, 6.79], [4.64, 7.44, 1.77], [8.29, 0.1, 2.43], [2.54, 2.33, 9.5], [4.31, 1.27, 0.94], [6.03, 2.77, 4.62], [8.56, 6.02, 3.66], [6.19, 0.26, 9.08], [4.07, 6.02, 8.01], [1.17, 5.81, 0.18], [1.72, 9.6, 3.65], [7.17, 6.16, 1.72], [6.73, 1.72, 1.23], [7.29, 3.91, 0.21], [1.51, 7.31, 4.8], [7.92, 1.95, 3.74], [0.61, 8.46, 6.83], [7.13, 3.84, 2.57], [0.01, 2.75, 5.14], [5.81, 9.57, 1.19], [6.96, 7.95, 0.18], [8.37, 8.19, 8.25], [2.77, 5.71, 1.95], [1.75, 3.24, 3.42], [0.49, 8.87, 9.33], [7.51, 5.83, 6.7]], "Ni": [[6.92, 8.28, 2.77], [7.19, 7.54, 5.03], [1.14, 3.51, 1.07], [6.23, 7.18, 8.07], [0.43, 1.27, 9.89], [5.08, 8.75, 4.47], [8.3, 1.71, 6.25], [3.23, 7.8, 6.38], [3.5, 3.27, 1.85], [9.47, 8.54, 4.04], [8.33, 9.29, 6.09], [1.99, 1.3, 1.76], [4.46, 8.33, 9.42], [2.25, 7.48, 8.55], [0.58, 6.93, 2.53], [5.37, 2.62, 9.4], [3.81, 3.53, 7.76], [9.36, 0.34, 7.94], [3.65, 1.53, 3.63], [0.57, 5.1, 4.6], [2.88, 5.4, 5.92], [5.28, 9.09, 7.08], [4.03, 4.0, 4.16], [2.24, 7.89, 0.96], [3.71, 4.53, 9.96], [9.23, 5.08, 1.28], [1.75, 0.33, 7.88]]}}, "density": {"method": "The volume that VASP's r²SCAN gave after the learned potential's quench.", "known_error": "Against 31 measured amorphous metals it was 3% high on average, and its root-mean-square error in a change was 9%.", "g_per_cm3": 8.5}}